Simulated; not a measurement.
{"formula": "Pb2O3", "space_group": "R-3c", "property": "orbital make-up of the electronic states", "method": {"name": "r²SCAN, with Löwdin's projections of the states", "program": "our DFT code", "known_error": "In our tests on 61 crystals, our DFT code and VASP agreed within 0.05 eV on a centre and 1 point on a share nine times in ten, but another choice of orbitals often changes a share by 10 to 60% of itself, and typically moves a centre by 0.1 eV, or by 0.3 for an early metal's d and 0.7 for a metal's p."}, "notes": ["Our DFT code projects the states on free atoms' orbitals, made orthogonal by Löwdin's method, and our own script averages over energy, so counts and shares are approximate.", "A shell's centre is the mean energy of the middle 80% of its filled states, over all its element's atoms, and its marks are the means around their 10% and 90% points. Its count includes its share of the bonds, so a formally empty shell has one too.", "What a shell has below the lowest energy that is counted, as in the 2s bands of N, O and F, is left out, so its count can be short.", "Energies are from the valence-band top, and states are counted down to −12 eV, or −17 for Pb 6s. A shell may have gaps between its marks, so its centre is a mean and needn't be a level. Weight in a distant band can pull a mark far out, and the centre too.", "The shares of the highest filled and the lowest empty state are means over any states that are degenerate with them. Those within 0.3 eV can differ, since a flatter band nearby can outweigh that state.", "The rest of the states lies in shells that aren't named, such as most elements' outer s, or in no orbital, as between the atoms.", "These states are calculated without spin–orbit coupling, which would split Pb 6p."], "caution": "The crystal's structure or ground state is in some doubt; see the notes after the results.", "values": {"filled_shells": {"Pb 6s": {"electrons_per_atom": 1.4, "centre_eV": -6.28, "lower_mark_eV": -8.1, "upper_mark_eV": -0.8}, "Pb 6p": {"electrons_per_atom": 0.9, "centre_eV": -3.33, "lower_mark_eV": -5.7, "upper_mark_eV": -1.7}, "O 2p": {"electrons_per_atom": 4.9, "centre_eV": -2.21, "lower_mark_eV": -5.4, "upper_mark_eV": -0.7}}, "shares_within_0.3_eV_of_the_valence_band_top_percent": {"O 2p": 76, "Pb 6s": 20, "Pb 6p": 1, "the rest": 2}, "shares_within_0.3_eV_of_the_conduction_band_bottom_percent": {"O 2p": 53, "Pb 6s": 36, "Pb 6p": 4, "the rest": 7}, "shares_of_the_highest_filled_state_percent": {"O 2p": 78, "Pb 6s": 19, "the rest": 2}, "shares_of_the_lowest_empty_state_percent": {"O 2p": 57, "Pb 6s": 34, "Pb 6p": 3, "the rest": 6}}, "structure": {"cell": {"a": 6.012, "c": 14.412}, "sites": [["Pb", "6a", 0, 0, 0.25], ["Pb", "6b", 0, 0, 0], ["O", "18e", 0.4133, 0, 0.25]], "relaxed_in": "r²SCAN", "starting_structure": "a calculated one from the Open Quantum Materials Database"}, "ground_state": {"method": "r²SCAN", "program": "our DFT code", "energy_above_hull_meV_per_atom": 77, "magnetic_order": "none"}, "notes_on_the_results": {"notes": ["The remaining notes are on the crystal's structure and ground state.", "Another structure of this formula, one from the Materials Project in space group P2_1/c, lies 69 meV per atom below the crystal.", "At its size, the gap in r²SCAN is typically 20 to 40% too narrow, by our tests, and can be under half the real one."]}, "run_times": {"this_property": ["Our DFT code, r²SCAN single point with density of states (10 atoms, 6×6×6 k-mesh, 12×12×12 k-mesh for the density of states): 18 s on 16 vCPUs (AMD EPYC)."]}}